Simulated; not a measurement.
{"formula": "LaTaCo", "space_group": "P4/nmm", "property": "plasma frequency and Fermi velocity", "method": {"name": "r²SCAN", "program": "The DFT code and BoltzTraP2 26.3.1", "known_error": "In our tests on 28 metals, its plasma frequencies missed the measured ones by 13% in the median and were mostly too high, most of all in the magnets Fe and FeSn, at 1.7 and 2.6 times the measured."}, "notes": ["BoltzTraP2 interpolated the bands from 165 irreducible k-points. The sums over the Fermi surface are at 300 K, without spin–orbit coupling. The plasma frequency is Drude's, unscreened. All electrons are taken to have one mean free path λ, which isn't calculated. Correlations that make electrons heavier are left out.", "The remaining notes are on the crystal's structure and ground state.", "r²SCAN puts the magnetic metals Cr, Fe and Co too low in energy beside many of their compounds, so one that has been made can seem unstable, most of all where that element is among its competing phases."], "structure": {"origin_choice": 2, "cell": {"a": 4.391, "c": 6.516}, "sites": [["La", "2c", 0.25, 0.25, 0.3856], ["Ta", "2a", 0.75, 0.25, 0], ["Co", "2c", 0.25, 0.25, 0.8262]], "relaxed_in": "r²SCAN", "starting_structure": "a calculated one from the Alexandria database"}, "values": {"plasma_frequency_eV": 4.74, "rms_fermi_velocity_1e5_m_per_s": 4.79, "resistivity_times_mean_free_path_1e-16_ohm_m2": 11.0, "lowest_plasma_frequency_eV": 4.53, "highest_plasma_frequency_eV": 4.84, "resistivity_times_mean_free_path_along_best_axis_1e-16_ohm_m2": 10.7, "resistivity_times_mean_free_path_along_worst_axis_1e-16_ohm_m2": 11.7}, "ground_state": {"method": "r²SCAN", "program": "dft", "energy_above_hull_meV_per_atom": 106, "magnetic_order": "none"}, "notes_on_the_results": {"notes": ["The plasma frequency is 4.84 eV in the ab plane and 4.53 along c, with a root mean square of 4.74. On their own k-mesh, these sums have 0.79 states per eV and atom at the Fermi level.", "The resistivity times λ is 10.7 × 10⁻¹⁶ Ω m² in the ab plane and 11.7 along c, with a harmonic mean of 11.0."]}, "run_times": {"this_property": ["r²SCAN single point with band energies, 2 runs (6 atoms, 384 k-points): 22 s (bands at 72 k-points) and 24 s (bands at 165 k-points) on 4 vCPUs (Intel Xeon).", "r²SCAN single point with band energies (6 atoms, 384 k-points, bands at 320 k-points): 10 s on 16 vCPUs (Intel Xeon).", "BoltzTraP2, band interpolation and Boltzmann transport, 2 runs (6 atoms, 5 bands): 4 s (72 irreducible k-points) and 5 s (165 irreducible k-points) on 4 vCPUs (AMD EPYC).", "Together these used 6.3 vCPU-minutes."]}}